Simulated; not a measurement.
{"formula": "Sr2Cu3AgGe4", "space_group": "P-4m2", "property": "orbital make-up of the electronic states", "method": {"name": "r²SCAN, with Löwdin's projections of the states", "program": "our DFT code", "known_error": "In our tests on 61 crystals, our DFT code and VASP agreed within 0.05 eV on a centre and 1 point on a share nine times in ten, but another choice of orbitals often changes a share by 10 to 60% of itself, and typically moves a centre by 0.1 eV, or by 0.3 for an early metal's d and 0.7 for a metal's p."}, "notes": ["Our DFT code projects the states on free atoms' orbitals, made orthogonal by Löwdin's method, and our own script averages over energy, so counts and shares are approximate.", "A shell's centre is the mean energy of the middle 80% of its filled states, over all its element's atoms, and its marks are the means around their 10% and 90% points. Its count includes its share of the bonds, so a formally empty shell has one too.", "Energies are from the Fermi level, and states are counted down to −12 eV, or −17 for Ge 4s and Ge 4p. A shell may have gaps between its marks, so its centre is a mean and needn't be a level. Weight in a distant band can pull a mark far out, and the centre too.", "Densities of states are of both spins, and are converged to about 5%, except beside narrow peaks and in dips. Those at the Fermi level are averaged over about 0.1 eV, so beside a steep edge they take in its tail.", "The rest of the states lies in shells that aren't named, such as most elements' outer s, or in no orbital, as between the atoms. Most metals' empty p shells aren't projected on, so their neighbours' counts and shares take in part of that weight.", "The empty d shell of Sr is projected on for the shares, and not for the counts.", "The d shell of Sr is wide enough to take in part of the neighbours' states, so its weight at the Fermi level can be too high."], "structure": {"cell": {"a": 4.309, "c": 10.329}, "sites": [["Sr", "2g", 0, 0.5, 0.252], ["Cu", "1a", 0, 0, 0], ["Cu", "2g", 0, 0.5, 0.6239], ["Ag", "1b", 0.5, 0.5, 0], ["Ge", "1c", 0.5, 0.5, 0.5], ["Ge", "1d", 0, 0, 0.5], ["Ge", "2g", 0, 0.5, 0.8623]], "relaxed_in": "r²SCAN", "starting_structure": "a calculated one from the Alexandria database"}, "values": {"filled_shells": {"Cu 3d": {"electrons_per_atom": 9.7, "centre_eV": -3.24, "lower_mark_eV": -4.1, "upper_mark_eV": -2.2}, "Ag 4d": {"electrons_per_atom": 9.7, "centre_eV": -5.3, "lower_mark_eV": -5.9, "upper_mark_eV": -3.9}, "Ge 4s": {"electrons_per_atom": 1.6, "centre_eV": -8.37, "lower_mark_eV": -10.3, "upper_mark_eV": -2.7}, "Ge 4p": {"electrons_per_atom": 3.4, "centre_eV": -2.66, "lower_mark_eV": -5.8, "upper_mark_eV": -0.5}}, "states_at_the_fermi_level_per_eV_per_atom": 0.39, "mean_states_per_eV_per_atom_in_ranges_from_the_fermi_level": {"−1.5 to 0 eV": 0.49, "−0.3 to 0 eV": 0.42, "0 to 0.3 eV": 0.37, "0 to 1.5 eV": 0.3}, "shares_at_the_fermi_level_percent": {"Ge 4p": 55, "Sr 4d": 18, "Cu 3d": 11, "Ge 4s": 6, "Ag 4d": 3, "the rest": 8}, "states_at_the_fermi_level_per_eV_per_atom_of_its_element": {"Sr 4d": 0.34, "Cu 3d": 0.14, "Ag 4d": 0.11, "Ge 4s": 0.056, "Ge 4p": 0.53}}, "ground_state": {"method": "r²SCAN", "program": "our DFT code", "energy_above_hull_meV_per_atom": 63, "magnetic_order": "none"}, "notes_on_the_results": {"notes": ["Within 1.5 eV of the Fermi level the density of states, per eV and atom and averaged over about 0.1 eV, is highest (0.57) at −1.00 eV. Within 1.5 eV of the Fermi level it is lowest (0.19) at the upper end of that range."]}, "run_times": {"this_property": ["Our DFT code, r²SCAN single point with density of states, 2 runs (10 atoms, 256 k-points, 1,575-point k-mesh for the density of states): 33 to 34 s each on 16 vCPUs (AMD EPYC).", "Of these, the runs added for the analysis of the shells (methods run: r²SCAN) used 8.8 vCPU-minutes.", "Of these, the runs added for the analysis of the Fermi level (methods run: r²SCAN) used 9.1 vCPU-minutes.", "A calculation may also rest on runs that weren't added for it."]}}